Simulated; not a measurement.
{"formula": "BaAg2SnS4", "space_group": "I222", "property": "band gap", "method": {"name": "HSE06, without phonons or spin–orbit coupling, but for the values that name the coupling", "program": "dft", "known_error": "In our tests on 80 compounds of Cu or Ag, HSE06 missed the measured gap by 0.35 eV on average, and was usually too narrow."}, "notes": ["The change that spin–orbit coupling makes to the gap is from HSE06 made self-consistent with it.", "Coordinates of k are in the reciprocal axes of the conventional cell."], "values": {"band_gap_eV": 1.39, "gap_type": "indirect", "valence_top_at": "zone-boundary point k = (0, 0, 1)", "conduction_bottom_at": "Γ", "least_direct_gap_eV": 1.94, "least_direct_gap_at": "zone-boundary point k = (0, 0, 1)", "band_gap_with_spin_orbit_eV": 1.39, "least_direct_gap_with_spin_orbit_eV": 1.94}, "measured": ["The measured optical gap is 1.77 eV, at room temperature, by diffuse reflectance, on a polycrystalline sample, taken here to be of the form with space group I222 (Chen et al., Dalton Transactions, 2018).", "A measured optical gap includes the effect of vibrations, which usually narrow it, by as much as 1 eV in the widest gaps. The exciton's binding lowers it too, and only some calculations include that. It can lie above a calculated one where the gap is indirect or forbidden, or where it is read from a Tauc plot, which depends on the kind of transition that is assumed.", "Measured: band gap 1.88 eV (orthorhombic, single crystal).", "Measured: band gap 1.77 eV (orthorhombic, single crystal)."], "structure": {"cell": {"a": 6.862, "b": 7.232, "c": 8.188}, "sites": [["Ag", "4i", 0, 0, 0.3141], ["Ba", "2b", 0.5, 0, 0], ["Sn", "2d", 0, 0.5, 0], ["S", "8k", 0.2029, 0.3087, 0.1699]], "relaxed_in": "r²SCAN", "starting_structure": "a measured one from the Crystallography Open Database"}, "ground_state": {"method": "r²SCAN", "program": "dft", "energy_above_hull_meV_per_atom": 0, "band_gap_eV": 0.82, "band_gap_with_spin_orbit_eV": 0.82, "magnetic_order": "none"}, "run_times": {"this_property": ["HSE06 single point (8 atoms, 96 k-points): 6.6 min on 16 vCPUs (AMD EPYC).", "HSE06 single point with band energies (8 atoms, 3×3×3 k-mesh, bands at 1 k-point): 26 s on 16 vCPUs (Intel Xeon).", "HSE06+SOC single point with band energies (8 atoms, 3×3×3 k-mesh, bands at 1 k-point): 2.4 min on 16 vCPUs (AMD EPYC).", "Together these used 2.5 vCPU-hours."]}}